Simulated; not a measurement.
{"formula": "Na2Ga2GeO6", "space_group": "C2/m", "property": "point defect", "of": {"defect": "Na on Ga's site"}, "method": {"name": "HSE06 supercell at one k-point, with the atoms held where r²SCAN left them after a search in PBEsol, and corrected for its size", "program": "VASP 6.6.1, with our DFT code for the band gap and the permittivities, and pydefect 0.10.1 for the correction", "known_error": "This sort of defect wasn't checked systematically, but donors' levels deeper than 0.1 eV were 0.3 eV from measured ones on average, and anion vacancies' 0.5 eV; it binds localised holes less deeply than our study in r²SCAN, by up to 2 eV in the widest gaps."}, "notes": ["Charges from 0 to −2 were calculated, in a supercell of 88 atoms whose images lie 10.1 Å apart. There, at one mean-value k-point, away from Γ, VASP relaxed eleven defect structures with PBEsol, and then, with r²SCAN, the best at each charge that the defect held. A relaxation stops, often at its first step in the second functional, once it is predicted to gain under 4 meV more in the first or 8 meV in the second, and that gain is counted. One that runs out of steps may have up to 50 meV left. The size correction (after Kumagai and Oba) uses a static permittivity of 5.2 to 11.1 by axis.", "Only the nearest neighbours are listed, so longer bonds may be left out.", "The remaining notes are on the crystal's structure and ground state.", "The gap in r²SCAN is typically 20 to 30% too narrow, by our tests."], "caution": "Some of these results are doubtful; see the notes after them.", "values": {"host_band_gap_eV": 5.15, "stable_charges": [0, -1, -2], "further_charges_may_be_stable": true, "transition_levels": [{"charges": "0/-1", "above_valence_band_eV": null, "below_conduction_band_eV": null}, {"charges": "-1/-2", "above_valence_band_eV": 1.62, "below_conduction_band_eV": 3.53}]}, "structure": {"cell": {"a": 5.074, "b": 8.725, "c": 5.719, "beta": 107.57}, "sites": [["Na", "4g", 0, 0.1696, 0], ["Ga", "4h", 0, 0.3344, 0.5], ["Ge", "2c", 0, 0, 0.5], ["O", "4i", 0.254, 0, 0.3145], ["O", "8j", 0.222, 0.1626, 0.6887]], "relaxed_in": "r²SCAN", "starting_structure": "a calculated one from the Alexandria database"}, "ground_state": {"method": "r²SCAN", "program": "our DFT code", "energy_above_hull_meV_per_atom": 12, "magnetic_order": "none"}, "notes_on_the_results": {"notes": ["VASP then ran HSE06 on two of the defect's structures and on the perfect cell, with the atoms held. Those are the states that were stable in r²SCAN or might become so, and the hybrid hasn't tested any other charge. The valence-band top is the perfect cell's highest level, moved by r²SCAN's step from its k-point to the true top, and the gap of 5.2 eV is HSE06's by our DFT code.", "As the Fermi level rises through the gap, the defect's charge goes from 0 to −1, then −2. (0/−1) isn't settled: at a charge of 0, a further hole may well be held like the one before it, but this method can't show by how much. (−1/−2) lies 1.62 eV above the valence-band top and 3.53 eV below the conduction-band bottom. It isn't known whether the defect can turn positive.", "Counting from the valence-band top, the study from r²SCAN's energies, in the same gap, has (0/−1) not settled; (−1/−2) at 2.39 eV. That study's energy at a charge of −1 isn't plain r²SCAN's, whose self-interaction tends to spread a carrier. The trapped hole's energy is taken from its orbital, as calculated in the same structure without that carrier.", "At a charge of −2, it has 6 O at 2.18 to 2.21 Å, where Ga had 6 O at 1.99 to 2.02 Å. At a charge of −1, with one unpaired electron and 75% of the atoms' spin on one O, it has 6 O at 2.15 to 2.22 Å, where Ga had 6 O at 1.99 to 2.02 Å.", "With self-interaction taken out, the study in r²SCAN traps a hole 2.39 eV from the valence-band top, at a charge of −1. Methods can differ by half an eV or more on such a carrier, even on one structure.", "HSE06 often makes so wide a gap too narrow, by a few tenths of an eV or, in the widest, by over 2 eV, so levels may lie further from one edge or both than is given, and one just inside the true gap may be missed."]}, "run_times": {"this_property": ["Our DFT code, r²SCAN single point (11 atoms, 84 k-points): 10 s on 4 vCPUs (Intel Xeon).", "Our DFT code, HSE06 single point with band energies (11 atoms, 45 k-points, bands at 3 k-points): 18 s on 16 vCPUs (AMD EPYC).", "Our DFT code, r²SCAN single point with band energies (11 atoms, 180 k-points, bands at 4 k-points): 20 s on 4 vCPUs (Intel Xeon).", "Our DFT code, r²SCAN DFPT Γ-point phonons, permittivity and Born charges with their ground state (11 atoms, 84 k-points, further k-points of its own for the field's response): 32 s on 16 vCPUs (Intel Xeon).", "pydefect, finite-size charge corrections, 18 runs: 2 to 6 s each on 4 vCPUs, summing to 56 s.", "Its runs, timed or not, include those on the perfect crystal, and the semilocal search for the defect's structures."]}}